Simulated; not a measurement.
{"formula": "Ba2Sr6MnTi7O24", "space_group": "Cmm2", "property": "effective masses", "method": {"name": "r²SCAN+U without spin–orbit coupling or phonons, as the bare bands' conductivity masses, averaged over each edge's carriers at 300 K", "program": "The DFT code and BoltzTraP2 26.3.1", "known_error": "We have no test on magnets, whose masses depend strongly on the functional and the U."}, "notes": ["A carrier's mass is the harmonic mean over directions.", "The distance to the next band is the least at one k-point, among the states within 0.1 eV of the edge.", "The moments are held in their order, which a real crystal may have lost at 300 K. Another order, even of nearly the same energy, can halve or double a heavy mass.", "The calculated cell is nearly 16 copies of a smaller one. That folds the bands, so the next band can be the same one, brought from another wavevector.", "These masses can depend strongly on the U, and with the same U two codes differed by a quarter in one of our tests. Real carriers in such a crystal may hop as small polarons, which are left out.", "The remaining notes are on the crystal's structure and ground state.", "In our tests on oxides, the gap in r²SCAN with a U missed measured ones by 0.5 eV on average, and was about as often too wide as too narrow.", "r²SCAN+U can choose the wrong magnetic order, or give one to a crystal that really has none."], "values": {"electron_mass_mₑ": 1.9, "electron_masses_by_direction_mₑ": {"along b": 1.6, "along a": 1.7, "along c": 2.9}, "electron_density_of_states_mass_mₑ": 3.9, "effective_density_of_conduction_states_at_300_K_per_cm3": 1.9e+20, "distance_to_the_next_conduction_band_of_its_spin_eV": 0.0, "hole_mass_mₑ": 2.0, "hole_masses_by_direction_mₑ": {"along a": 1.8, "along b": 1.8, "along c": 2.3}, "hole_density_of_states_mass_mₑ": 4.8, "effective_density_of_valence_states_at_300_K_per_cm3": 2.6e+20, "distance_to_the_next_valence_band_of_its_spin_eV": 0.0}, "structure": {"cell": {"a": 11.084, "b": 11.087, "c": 7.844}, "sites": [["Ba", "4d", 0.2485, 0, -0.0021], ["Sr", "4d", 0.2488, 0, 0.4942], ["Sr", "4e", 0, 0.2475, -0.0024], ["Sr", "4e", 0, 0.249, 0.4945], ["Mn", "2a", 0, 0, 0.2481], ["Ti", "2a", 0, 0, 0.74], ["Ti", "2b", 0, 0.5, 0.2467], ["Ti", "2b", 0, 0.5, 0.7422], ["Ti", "4c", 0.25, 0.25, 0.2477], ["Ti", "4c", 0.25, 0.25, 0.7426], ["O", "2a", 0, 0, 0.0044], ["O", "2a", 0, 0, 0.4949], ["O", "2b", 0, 0.5, 0.4988], ["O", "2b", 0, 0.5, 1.0003], ["O", "4c", 0.25, 0.25, 0.4982], ["O", "4c", 0.25, 0.25, 1], ["O", "8f", 0.1218, 0.1241, 0.2532], ["O", "8f", 0.1237, 0.1257, 0.7441], ["O", "8f", 0.1244, 0.3738, 0.2534], ["O", "8f", 0.1242, 0.3738, 0.7448]], "relaxed_in": "r²SCAN+U (U = 1.7 eV on Mn and 1.4 eV on Ti)", "starting_structure": "a calculated one from the Materials Project"}, "ground_state": {"method": "r²SCAN+U", "program": "dft", "energy_above_hull_meV_per_atom": 14, "magnetic_order": "antiferromagnetic"}, "run_times": {"this_property": ["r²SCAN+U single point with band energies, 11 runs (80 atoms, 48 k-points, spin-polarised): from 3.1 min (bands at 17 k-points) to 12 min (bands at 108 k-points) on 16 vCPUs (AMD EPYC), summing to 1.8 h.", "BoltzTraP2, band interpolation and Boltzmann transport (80 atoms, 34 bands, 490 irreducible k-points): 20 s on 4 vCPUs (AMD EPYC).", "Together these used 29 vCPU-hours."]}}